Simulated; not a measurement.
{"formula": "HgZnS2", "space_group": "Pmn2_1", "property": "point defect", "of": {"defect": "F on S's site", "site": ["S", "2a", 0, 0.1066, 0.6062]}, "method": {"name": "r²SCAN supercell at one k-point, searched from several starting structures in PBEsol, corrected for its size, and set against HSE06's band edges", "program": "VASP 6.6.1, with our DFT code for the band edges and the permittivity, and pydefect 0.10.1 for the correction"}, "notes": ["Only the nearest neighbours are listed, so longer bonds may be left out."], "caution": "Some of these results are doubtful; see the notes after them.", "values": {"host_band_gap_eV": 1.49, "stable_charges": [1, -1], "transition_levels": [{"charges": "+1/-1", "above_valence_band_eV": 1.16, "below_conduction_band_eV": 0.33}], "formation_energy_with_fermi_level_at_valence_band_top_eV": {"+1": -0.26, "0": 1.22, "-1": 2.06}, "formation_energy_with_fermi_level_in_mid_gap_eV": 0.49, "growth_for_these_energies": {"favours_the_defect": "most", "chemical_potentials_from_elements_at_0_K_eV": {"F": -3.15, "S": -0.48}, "in_equilibrium_with": ["the phases into which the crystal would decompose, in its place", "elemental Hg", "solid HgS from the Materials Project", "solid ZnS from the Materials Project", "solid ZnF₂ from the Materials Project"]}, "capture_of_a_carrier": {"charge_before": -1, "captures": "hole", "zero_phonon_line_eV": 0.84, "relaxation_energy_eV": 0.54, "mean_phonon_energy_meV": null, "huang_rhys_factor": null, "classical_barrier_to_nonradiative_capture_eV": null, "emission_peak_if_radiative_eV": null, "emission_width_at_300_K_eV": null}}, "structure": {"cell": {"a": 3.957, "b": 7.012, "c": 6.495}, "sites": [["Hg", "2a", 0, 0.1002, 0], ["Zn", "2a", 0, 0.4212, 0.4962], ["S", "2a", 0, 0.1066, 0.6062], ["S", "2a", 0, 0.4409, 0.1331]], "relaxed_in": "r²SCAN", "starting_structure": "a calculated one from the Alexandria database"}, "ground_state": {"method": "r²SCAN", "program": "our DFT code", "energy_above_hull_meV_per_atom": 39, "magnetic_order": "none"}, "notes_on_the_results": {"notes": ["Charges from +1 to −1 were calculated, in a supercell of 48 atoms whose images lie 9.6 Å apart. There, at one mean-value k-point, away from Γ, VASP relaxed 13 defect structures with PBEsol, and then, with r²SCAN, the best at each charge that the defect held. A relaxation stops, often at its first step in the second functional, once it is predicted to gain under 4 meV more in the first or 8 meV in the second, and that gain is counted. One that runs out of steps may have up to 50 meV left. The size correction (after Kumagai and Oba) uses a static permittivity of 12.1 to 14.9 by axis. Of two sites it is on the one that is lowest at a charge of +1, by 0.34 eV in PBEsol. Its other charges were started only there, and on another site its levels may differ.", "Aligned by the mean electrostatic potential, HSE06's valence-band top lies 0.37 eV below r²SCAN's, and its conduction-band bottom 0.23 eV above r²SCAN's, whose gap is 0.89 eV with the supercell's settings. These values leave out spin–orbit coupling, which hardly changes the ground state's gap. Unless it is said below, a deep level stays put while those edges move, so its depth changes by that edge's shift.", "The level (+1/−1) takes more than one electron at once (negative U), and there the charge 0 lies 0.32 eV higher.", "At a charge of +1, it has 1 Zn at 1.94 Å, where S had 1 Zn at 2.32 Å and 3 Hg at 2.55 Å (of which 3 Hg are now 2.76 to 2.94 Å away). At a charge of −1, it has 1 Zn at 1.90 Å and 2 Hg at 2.57 to 2.64 Å, where S had 1 Zn at 2.32 Å and 3 Hg at 2.55 Å (of which 1 Hg is now 2.87 Å away), and lies 1.0 Å off the site, and one Hg atom has moved 1.4 Å off its site.", "These energies put the crystal 39 meV per atom above its competing phases of other formulas, so it is taken as level with them, which narrows the chemical potentials' range or fixes them.", "At a charge of −1 the defect can capture a hole from the valence-band top, which frees 0.84 eV. The atoms then rearrange, by 23.5 amu^½ Å in mass-weighted distance, and give 0.54 eV to phonons, so the emission peaks at 0.30 eV. Of that relaxation, 0.09 eV is the correction for the cell's size, mostly for the ions' polarisation beyond it. The motion and its forces are only those within the cell. An atom moves by 1.5 Å or more, so that distance is too long if a like site lies nearer. By the forces that set off that motion, the phonons' mean energy is 14 meV, and so the Huang–Rhys factor is 39. That makes the band 0.20 eV wide at half its height in the cold, and 0.40 eV at 300 K. The two states' parabolas cross 0.04 eV up, which is the classical barrier to capture without light. Any error in HSE06's gap passes into these energies. This capture is at the level (0/−1), 0.84 eV above the valence-band top and 0.65 eV below the conduction-band bottom. That isn't among the levels above, since the state at a charge of 0 misses being stable by 0.32 eV where it comes nearest. In that state, with one unpaired electron and 65% of the atoms' spin on two Hg and three S, it has 1 Zn at 1.95 Å and 3 Hg at 2.65 Å, where S had 1 Zn at 2.32 Å and 3 Hg at 2.55 Å, and lies 0.6 Å off the site. One pair of parabolas doesn't describe so long a move, so the phonons' energy, the Huang–Rhys factor and the barrier can't be trusted. By these energies so much of what the capture frees goes to phonons that it would hardly give light, so its peak and width are only for information. In our tests in GaN, this method's emission peaks were 0.15 to 0.9 eV too low.", "F₂ is taken as no richer than at 1000 K and 1 bar, and all else is at 0 K. With the Fermi level less than 0.26 eV above the valence-band top its energy is below zero, so it would form until it had pushed the Fermi level back.", "The remaining notes are on the crystal's structure and ground state.", "Another structure of this formula, one built by analogy in space group P-4m2, lies 5 meV per atom below the crystal.", "Without spin–orbit coupling, a narrow gap in r²SCAN of a compound of Sb, Te, Hg or Tl can be too wide as well as too narrow."], "on_the_method": {"known_error": "Twenty donors' levels were 0.15 eV from measured ones on average, but the seven deeper than 0.1 eV were 0.4 off and the worst 1.4; formation energies were 0.5 eV off for Schottky and Frenkel pairs, nearly all in halides, and a like calculation of neutral oxygen vacancies was 0.8 eV off."}}, "run_times": {"this_property": ["Our DFT code, r²SCAN single point (8 atoms, 54 k-points): 9 s on 4 vCPUs (Intel Xeon).", "Our DFT code, HSE06 single point (8 atoms, 108 k-points): 96 s on 16 vCPUs (Intel Xeon).", "Our DFT code, r²SCAN single point with band energies (8 atoms, 108 k-points, bands at 4 k-points): 12 s on 4 vCPUs (Intel Xeon).", "Our DFT code, r²SCAN DFPT Γ-point phonons, permittivity and Born charges with their ground state (8 atoms, 128 k-points, further k-points of its own for the field's response): 47 s on 16 vCPUs (Intel Xeon).", "pydefect, finite-size charge corrections, 13 runs: 2 to 4 s each on 4 vCPUs, summing to 29 s.", "Its runs, timed or not, include those on the perfect crystal, and any on an element, but not those behind its hull of competing phases."]}}